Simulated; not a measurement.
{"formula": "Tl4CeSe4", "space_group": "C2/m", "property": "band gap", "method": {"name": "HSE06, without phonons or spin–orbit coupling, but for the values that name the coupling", "program": "dft", "known_error": "In our three tests on gaps that end in an empty f level, HSE06 without spin–orbit coupling lay 0 to 1.1 eV above the measured optical gap."}, "notes": ["HSE06's band edges were sought on its k-mesh, at points where the ground state's bands lie at or near their edges, and where its own levels pointed to a narrower gap. So a place that symmetry doesn't fix is usually taken from those bands, and is only rough.", "The change that spin–orbit coupling makes to the gap is from HSE06 made self-consistent with it.", "Coordinates of k are in the reciprocal axes of the conventional cell.", "The remaining notes are on the crystal's structure and ground state.", "r²SCAN leaves the 4f electron of trivalent Ce at the Fermi level, which can make an insulator a metal. A partly filled 4f shell has several states in r²SCAN, and a calculation can end in one that is up to 0.1 eV per atom above the lowest."], "caution": "The crystal's structure or ground state is in some doubt; see the notes after the results.", "structure": {"cell": {"a": 14, "b": 4.288, "c": 10.577, "beta": 120.67}, "sites": [["Tl", "4i", 0.1868, 0, 0.7584], ["Tl", "4i", 0.4196, 0, 0.5984], ["Ce", "2a", 0, 0, 0], ["Se", "4i", 0.1731, 0, 0.2971], ["Se", "4i", 0.3913, 0, 0.0599]], "relaxed_in": "r²SCAN+rVV10", "starting_structure": "a calculated one from the Alexandria database"}, "values": {"band_gap_eV": 1.16, "gap_type": "indirect", "valence_top_at": "Γ", "conduction_bottom_at": "near k = (0, 0.45, 0.5)", "least_direct_gap_eV": 1.49, "least_direct_gap_at": "Γ", "band_gap_with_spin_orbit_eV": 1.05, "least_direct_gap_with_spin_orbit_eV": 1.34}, "ground_state": {"method": "r²SCAN+rVV10", "program": "dft", "energy_above_hull_meV_per_atom": 0, "band_gap_eV": 0.61, "band_gap_with_spin_orbit_eV": 0.49, "magnetic_order": "none"}, "notes_on_the_results": {"notes": ["The coupling changes the ground state's gap by at most a third, and on average narrows its direct gaps by under a third of the least one, so the bands are taken not to be inverted by it.", "The remaining notes are on the crystal's structure and ground state.", "Its Ce comes out tetravalent, with no moment, which is doubtful in a compound without N, O, F or Cl: in our tests Ce was trivalent in all 30 such compounds that had a gap and a measured structure, though most of their formulas ask for that. So the real crystal, if it exists, may have moments on Ce, and then a narrower gap or none, whatever the method's usual error."]}, "run_times": {"this_property": ["HSE06 single point with band energies, 3 runs (9 atoms): from 58 s (24 k-points, bands at 7 k-points) to 3.7 min (36 k-points, bands at 7 k-points) on 16 vCPUs, summing to 8.2 min.", "HSE06+SOC single point with band energies (9 atoms, 36 k-points, bands at 2 k-points): 6.3 min on 32 vCPUs (Intel Xeon).", "Together these used 5.6 vCPU-hours."]}}